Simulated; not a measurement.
{"formula": "TiRu3O8", "space_group": "Immm", "property": "surface energy and work function", "of": {"face": "(0 1 0)", "termination": "O, with O at 0.12 Å and TiRu3O4 at 1.38 Å beneath it as cut"}, "method": {"name": "r²SCAN on a slab", "program": "dft", "known_error": "In our r²SCAN tests on four faces of Fe and Ni, work functions were 0.25 to 1.0 eV too low, and Fe's mean surface energy matched measurement; other magnets' are untested."}, "notes": ["Those differ slightly, which adds to the error of any difference between the runs, and can by itself fail a check.", "The slab was started in the crystal's magnetic order, and no other was tried at the face.", "The surface stress is rough: in our test on one face of a metal, it went from 0.8 to 1.9 N/m with the mesh and the thickness.", "The moments are sizes, for each element's outermost atoms, however deep those lie. Each is within a sphere whose radius is about 0.4 of its atom's shortest bond, so a change in that bond at the face changes the value by that alone.", "The cut breaks 5.2 Ru–O (1.90 Å) and 5.2 Ti–O (2.02 Å) bonds per nm², for the two new faces together.", "The slab is bare and stoichiometric. A learned potential (PET-OMat) chose its cut and starting positions, from which r²SCAN relaxed it. A reconstruction may have been missed, and no other thickness was tried.", "The remaining notes are on the crystal's structure and ground state.", "Without a U, r²SCAN can turn an insulating oxide or halide with moments into a metal.", "r²SCAN can give a metal moments that are too large, or that the real one lacks, and can choose the wrong order."], "caution": "The crystal's structure or ground state is in some doubt; see the notes after the results.", "structure": {"cell": {"a": 5.901, "b": 6.562, "c": 6.548}, "sites": [["Ti", "2a", 0, 0, 0], ["Ru", "2b", 0, 0.5, 0.5], ["Ru", "4f", 0.2579, 0.5, 0], ["O", "4g", 0, 0.3082, 0], ["O", "4h", 0, 0.2101, 0.5], ["O", "8m", 0.2402, 0, 0.2002]], "relaxed_in": "r²SCAN", "starting_structure": "an ordered model of a disordered alloy, made by putting other elements into a structure from the Materials Project or the Crystallography Open Database and relaxing it with the learned potential PET-OMat", "slab": {"atoms": 48, "thickness_A": 13.1, "surface_cell": {"a": 5.9, "b": 6.55, "gamma": 90.0}}}, "values": {"surface_energy_J_per_m2": 1.0, "work_function_eV": 5.96, "tensile_surface_stress_averaged_over_directions_N_per_m": 0.7, "outer_atoms_move_out_from_slab_middle_A": {"O": -0.06}, "moment_within_spheres_of_topmost_atoms_μB": {"Ru": {"least": 0.69, "greatest": 1.11}}, "their_moment_within_spheres_in_the_crystal_μB": {"Ru": {"least": 0.71, "greatest": 1.03}}}, "ground_state": {"method": "r²SCAN", "program": "dft", "energy_above_hull_meV_per_atom": 43, "magnetic_order": "antiferromagnetic", "kind_of_order_is_decided_in_this_method": false}, "notes_on_the_results": {"notes": ["The remaining notes are on the crystal's structure and ground state.", "The magnetic order is undecided, since the lowest states are too close to rank with confidence.", "The ground state leaves out spin–orbit coupling, which is strong on Ru, and can change or remove the moments, and with them the order and any gap."]}, "run_times": {"this_property": ["The learned potential PET-OMat, first guess at the structure, which DFT may not use (24 atoms): 9 s on 4 vCPUs (Intel Xeon).", "The learned potential PET-OMat, screening and relaxations of candidate slabs, 4 runs: from 97 s (at most 96 atoms, 1 face) to 4.7 min (at most 96 atoms, 8 faces) on 16 vCPUs, summing to 13 min.", "r²SCAN relaxation in a fixed cell, 2 runs (spin-polarised, cell with vacuum): 3.8 min (48 atoms, 42 k-points, 16 steps) and 6.6 min (72 atoms, 28 k-points, 11 steps) on 16 vCPUs (AMD EPYC).", "r²SCAN single point, 7 runs (spin-polarised): from 52 s (24 atoms, 900 k-points) to 5.5 min (72 atoms, 60 k-points, cell with vacuum) on 16 vCPUs (AMD EPYC), summing to 18 min.", "r²SCAN relaxation in a fixed cell, 2 runs (72 atoms, 30 k-points, spin-polarised, cell with vacuum): 42 min (7 steps) and 57 min (10 steps) on 16 vCPUs (AMD EPYC).", "Together these used 37 vCPU-hours.", "These runs were for 4 cuts of its faces together."]}}